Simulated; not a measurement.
{"formula": "Sb8Se9S3", "space_group": "P-1", "property": "core-level shift in X-ray photoemission", "of": {"line": "Se 3d", "reference": "2H-NbSe₂, in space group 194"}, "method": {"name": "r²SCAN without spin–orbit coupling, with a core electron taken out of one atom in a supercell of 80 atoms, and the valence electrons relaxed (ΔSCF). Our own script subtracts the reference crystal's result", "program": "VASP 6.6.1, with our DFT code and pydefect 0.10.1 for a charged supercell's images", "known_error": "In our tests on 31 lines of mostly covalent crystals with a gap and no oxygen or halogen, it missed the measured shifts by 0.3 eV on average, usually too high, and by about 0.9 in diamond, AlN and ZnS, while in ionic oxides most shifts were about 1 eV too high."}, "notes": ["The hole leaves the supercell charged. The screening part includes a correction of +0.12 eV for its periodic images, with the electrons' permittivity of 9.2 to 16.1 that our DFT code gives in r²SCAN.", "Counted from the valence band's top, as the known error's measurements of such crystals are too, a shift tells as much of that top as of the atom's charge. Counted from the Fermi level, as most spectra are, the line would lie higher by up to that top's real distance from the conduction band. The top is r²SCAN's, whose error differs between kinds of state, so a small shift between two crystals with unlike tops may be the functional's.", "The sites of Se are numbered as the structure lists them, and a value without a site is the mean over its atoms.", "A positive shift is a higher binding energy than the reference's. The initial-state part is from the level's depth in the ground state, and the screening part is positive where the hole is screened less well than in the reference. Satellites, vibrations and surfaces are left out.", "The level's depth is from the crystal's own cell, and the screening part from two runs of the supercell with the same settings, with the hole and without. There the hole's atom is a species of its own, and the others may have softer PAW files.", "The reference was calculated at its measured structure.", "The remaining notes are on the crystal's structure and ground state.", "Without spin–orbit coupling, a narrow gap in r²SCAN+rVV10 of a compound of Sb, Te, Hg or Tl can be too wide as well as too narrow."], "structure": {"cell": {"a": 7.898, "b": 11.54, "c": 12.559, "alpha": 90.37, "beta": 108.2, "gamma": 90.02}, "sites": [["Sb", "2i", 0.0493, 0.0288, 0.3581], ["Sb", "2i", 0.1053, 0.171, 0.9699], ["Sb", "2i", 0.1381, 0.6721, 0.5292], ["Sb", "2i", 0.1985, 0.5413, 0.1464], ["Sb", "2i", 0.3139, 0.4683, 0.8601], ["Sb", "2i", 0.3562, 0.3255, 0.4668], ["Sb", "2i", 0.3852, 0.8298, 0.0282], ["Sb", "2i", 0.4452, 0.9642, 0.6465], ["Se", "2i", 0.0241, 0.306, 0.7915], ["Se", "2i", 0.0596, 0.4459, 0.3689], ["Se", "2i", 0.098, 0.6306, 0.9469], ["Se", "2i", 0.2277, 0.8086, 0.7103], ["Se", "2i", 0.2669, 0.1867, 0.2876], ["Se", "2i", 0.3109, 0.0521, 0.8715], ["Se", "2i", 0.3503, 0.8682, 0.4486], ["Se", "2i", 0.4382, 0.5566, 0.6272], ["Se", "2i", 0.4806, 0.6962, 0.2111], ["S", "2i", 0.1478, 0.1194, 0.5452], ["S", "2i", 0.1834, 0.9383, 0.1169], ["S", "2i", 0.3996, 0.382, 0.0477]], "relaxed_in": "r²SCAN+rVV10", "starting_structure": "an ordered model of a disordered alloy, made by putting other elements into a structure from the Materials Project or the Crystallography Open Database and relaxing it with the learned potential PET-OMat"}, "values": {"binding_energy_from_the_valence_band_top_eV": 53.22, "binding_energy_shift_eV": 0.12, "initial_state_part_eV": 0.0, "screening_part_eV": 0.12, "binding_energy_from_the_valence_band_top_by_site_eV": {"Se1": 53.26, "Se2": 53.16, "Se3": 53.23, "Se4": 53.24, "Se5": 53.24, "Se6": 53.14, "Se7": 53.22, "Se8": 53.26, "Se9": 53.23}, "binding_energy_shift_by_site_eV": {"Se1": 0.16, "Se2": 0.06, "Se3": 0.13, "Se4": 0.14, "Se5": 0.14, "Se6": 0.04, "Se7": 0.12, "Se8": 0.16, "Se9": 0.13}, "initial_state_part_by_site_eV": {"Se1": 0.04, "Se2": -0.07, "Se3": -0.01, "Se4": 0.05, "Se5": 0.04, "Se6": -0.07, "Se7": -0.02, "Se8": -0.01, "Se9": 0.04}, "screening_part_by_site_eV": {"Se1": 0.12, "Se2": 0.13, "Se3": 0.14, "Se4": 0.09, "Se5": 0.1, "Se6": 0.11, "Se7": 0.14, "Se8": 0.17, "Se9": 0.09}, "counted_from": "the valence band's top", "reference_counted_from": "the Fermi level"}, "ground_state": {"method": "r²SCAN+rVV10", "program": "our DFT code", "energy_above_hull_meV_per_atom": 3, "magnetic_order": "none"}, "run_times": {"this_property": ["Our DFT code, r²SCAN DFPT permittivity and Born charges with their ground state (40 atoms, 20 k-points, further k-points of its own for the field's response): 22 min on 16 vCPUs (AMD EPYC).", "pydefect, image-charge correction: 1 s on 4 vCPUs (AMD EPYC).", "Its runs, timed or not, include those on its reference."]}}